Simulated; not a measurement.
{"formula": "CaPb2SnBr8", "space_group": "P2/m", "property": "relaxed structure and formation energy", "method": {"name": "r²SCAN+rVV10", "program": "dft"}, "notes": ["A learned potential took the relaxation's first steps, and DFT finished it. No distortion of lower symmetry was looked for, except any that an order of spins or orbitals brings, so the crystal may be unstable against one.", "The values with spin–orbit coupling rest on a further run, with no atom moved. All the others leave it out. In our tests on four compounds of Pb, formation energies lay 0.12 eV per atom below measured enthalpies on average without the coupling, and 0.03 below with it.", "The hull is built from a list of measured and predicted phases of these elements, in the same method. Most of those were relaxed by a learned potential and then loosely by DFT, which in a few left the potential's cell as it was.", "Without spin–orbit coupling, which lowers free atoms of Tl, Pb, Bi and Po, the cohesive energy is too high.", "A label such as Br1 counts that element's sites, in the structure's order.", "Our list of phases has no other structure of this formula, so none was compared.", "Without spin–orbit coupling, the gap in r²SCAN+rVV10 of a halide of Tl or Pb is typically about 10% too narrow.", "With spin–orbit coupling a gap in r²SCAN+rVV10 is usually too narrow, so it needn't be nearer the real one than the gap without."], "structure": {"cell": {"a": 6.703, "b": 8.82, "c": 7.046, "beta": 90.16}, "sites": [["Ca", "1a", 0, 0, 0], ["Pb", "2l", 0.5, 0.2475, 0.5], ["Sn", "1b", 0, 0.5, 0], ["Br", "2m", 0.2377, 0, 0.6574], ["Br", "2n", 0.2431, 0.5, 0.6508], ["Br", "4o", 0.246, 0.2442, 0.144]], "relaxed_in": "r²SCAN+rVV10", "before_relaxation": {"source": "a calculated one from the Alexandria database", "space_group": "P2/m", "cell": {"a": 6.838, "b": 9.013, "c": 7.186, "beta": 90.23}, "sites": [["Ca", "1a", 0, 0, 0], ["Pb", "2l", 0.5, 0.2477, 0.5], ["Sn", "1b", 0, 0.5, 0], ["Br", "2m", 0.2537, 0, 0.6698], ["Br", "2n", 0.2581, 0.5, 0.6634], ["Br", "4o", 0.2305, 0.2442, 0.1565]]}}, "values": {"formation_energy_eV_per_atom": -1.269, "energy_above_hull_meV_per_atom": 41, "cohesive_energy_eV_per_atom": 3.25, "band_gap_eV": 2.7, "gap_is_direct": false, "least_direct_gap_eV": 3.04, "density_g_per_cm3": 4.83, "volume_Å3_per_atom": 34.71, "magnetic_order": "none", "formation_energy_with_spin_orbit_eV_per_atom": -1.218, "band_gap_with_spin_orbit_eV": 2.17, "least_direct_gap_with_spin_orbit_eV": 2.48, "dimensions_of_bonding": 3, "is_polar": false, "nearest_neighbours_Å": {"Ca–Br": 2.89, "Sn–Br": 2.96, "Pb–Br": 3.01}, "neighbours": {"Ca": "6 Br (4 at 2.89 and 2 at 2.90 Å) [CaBr₆ octahedron, angles 84 to 96°]", "Pb": "6 Br (2 at 3.01, 2 at 3.02 and 2 at 3.03 Å) [PbBr₆ octahedron, angles 85 to 94°]", "Sn": "6 Br (2 at 2.96 and 4 at 2.97 Å) [SnBr₆ octahedron, angles 81 to 99°]", "Br1": "1 Ca at 2.90 Å and 2 Pb at 3.02 Å", "Br2": "1 Sn at 2.96 Å and 2 Pb at 3.01 Å", "Br3": "1 Ca at 2.89 Å, 1 Sn at 2.97 Å and 1 Pb at 3.03 Å"}, "lowest_mixture_of_other_formulas": [{"formula": "PbBr2", "space_group": "Pnma", "share_of_atoms": 0.5, "formation_energy_eV_per_atom": -1.055, "structure_is_from": "the Materials Project"}, {"formula": "SnBr2", "space_group": "Pnma", "share_of_atoms": 0.25, "formation_energy_eV_per_atom": -0.832, "structure_is_from": "the Materials Project"}, {"formula": "CaBr2", "space_group": "R-3m", "share_of_atoms": 0.25, "formation_energy_eV_per_atom": -2.298, "structure_is_from": "Alexandria"}], "energy_above_that_mixture_meV_per_atom": 41}, "notes_on_the_results": {"notes": ["Through its 6 Br, Ca shares edges with 2 Sn, and corners with 8 Pb. Through its 6 Br, Pb shares edges with 2 Pb, and corners with 4 Ca and 4 Sn. Through its 6 Br, Sn shares edges with 2 Ca, and corners with 8 Pb.", "The formation energy is relative to fcc Ca, fcc Pb, grey Sn and solid Br₂.", "The CaBr₂ in the mixture lies 7 meV per atom below a measured form, which is in space group Pnnm (COD 4031227).", "No moments survive from a start with parallel spins.", "The band gap is indirect, from the zone-boundary point k = (0, 0.5, 0) to a point near k = (0.18, 0, −0.05). The least direct gap lies at the zone-boundary point k = (0, 0.5, 0). Here k is in the reciprocal axes of the conventional cell."], "on_the_method": {"known_error": "On compounds with a large volume per atom in our tests, it missed measured formation enthalpies by 0.06 eV per atom and volumes by 1.7% on average. Its competing phases and elements may have used any of our builds. Put on one zero, their energies agreed within 0.13 meV per atom in nine of ten, but about one magnetic run in fifty ended in another state."}}, "run_times": {"relaxation_and_ground_state": ["The learned potential PET-MAD, first guess at the structure, which DFT may not use (12 atoms): 11 s on 4 vCPUs (Intel Xeon).", "r²SCAN+rVV10 single point, 2 runs (12 atoms): 8 s (24 k-points, spin-polarised) and 9 s (16 k-points) on 4 vCPUs.", "r²SCAN+rVV10 single point (12 atoms, 96 k-points): 22 s on 16 vCPUs (Intel Xeon).", "r²SCAN+rVV10 relaxation (12 atoms, 24 k-points, 6 steps): 16 s on 16 vCPUs (Intel Xeon).", "r²SCAN+rVV10 single point with band energies, 2 runs (12 atoms, 24 k-points): 11 s (bands at 54 k-points) and 16 s (bands at 72 k-points) on 16 vCPUs (Intel Xeon).", "r²SCAN+rVV10 single point with band energies, 2 runs (12 atoms, 24 k-points): 12 s (bands at 10 k-points) and 17 s (bands at 20 k-points) on 4 vCPUs (Intel Xeon).", "r²SCAN+rVV10+SOC single point with band energies, 2 runs (12 atoms, 16 k-points): 7 s (bands at 14 k-points) and 11 s (with a search for the band edges over many further k-points) on 16 vCPUs.", "Together these used 26 vCPU-minutes."]}}